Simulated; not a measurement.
{"formula": "LiMnFeF6", "space_group": "P321", "property": "surface energy and band edges", "of": {"face": "(1 1 -2 1)", "terminations": ["F, with F at 0.35 Å and 2 F at 0.55 Å beneath it as cut", "F, with F at 0.14 Å and 2 F at 0.44 Å beneath it as cut"]}, "method": {"name": "r²SCAN+U (U = 1.7 eV on Mn and 2.5 eV on Fe) on a slab", "program": "dft"}, "notes": ["The cut parts a slightly buckled plane of atoms, and a face that ends in the whole plane can have very different values.", "The cut breaks 5.2 Mn–F (2.07 to 2.17 Å), 4.1 Li–F (1.97 to 2.15 Å) and 3.1 Fe–F (1.94 Å) bonds per nm², for the two new faces together.", "The slab's two sides differ, so its energy and stress are their means, and any pair of numbers is in the order of the terminations.", "With a U, the d or f electrons at a face may have several states, and no other was sought.", "The slab is bare and stoichiometric. A learned potential (PET-OMat) chose its cut.", "The remaining notes are on the crystal's structure and ground state.", "In our tests on five chlorides and bromides, the gap in r²SCAN with a U was up to 1.5 eV too narrow. We have tested no fluoride, whose gap may be several eV too narrow.", "r²SCAN+U can choose the wrong magnetic order, or give one to a crystal that really has none."], "caution": "Some of these results are doubtful; see the notes after them.", "structure": {"cell": {"a": 8.715, "c": 4.721}, "sites": [["Li", "3e", 0.2959, 0, 0], ["Mn", "3f", 0.6367, 0, 0.5], ["Fe", "1b", 0, 0, 0.5], ["Fe", "2d", "1/3", "2/3", 0.9997], ["F", "6g", 0.0993, 0.8849, 0.7271], ["F", "6g", 0.1213, 0.5415, 0.7697], ["F", "6g", 0.2213, 0.7689, 0.2265]], "relaxed_in": "r²SCAN+U (U = 1.7 eV on Mn and 2.5 eV on Fe)", "starting_structure": "a calculated one from the Materials Project", "slab": {"atoms": 162, "thickness_A": 19.2, "surface_cell": {"a": 9.91, "b": 9.91, "gamma": 99.2}}}, "values": {"mean_surface_energy_J_per_m2": null, "ionisation_energy_eV": null, "electron_affinity_eV": null}, "ground_state": {"method": "r²SCAN+U", "program": "dft", "energy_above_hull_meV_per_atom": 12, "magnetic_order": "ferrimagnetic"}, "notes_on_the_results": {"notes": ["As cut, the slab has an electric field inside, from a polar cut or from charge that passes between its sides, and it wasn't relaxed. Another termination of this face needn't have one. Such a field tilts a slab's levels, and makes its energy depend on its thickness. So its figures are unreliable, and none is given as a value.", "The remaining notes are on the crystal's structure and ground state.", "The crystal lies 12 meV per atom above another structure of this formula, one from the Materials Project in space group P321 too but with its atoms arranged differently."], "on_the_method": {"known_error": "None applies, since it gives no value."}}, "run_times": {"this_property": ["The learned potential PET-OMat, first guess at the structure, which DFT may not use (27 atoms): 7 s on 4 vCPUs (Intel Xeon).", "The learned potential PET-OMat, screening and relaxations of candidate slabs, 7 runs: from 12 s (at most 96 atoms) to 12 min (at most 200 atoms, 9 faces) on 16 vCPUs (AMD EPYC), summing to 24 min.", "r²SCAN+U single point, 13 runs (spin-polarised): from 22 s (54 atoms, 6 k-points, cell with vacuum) to 22 min (135 atoms, 48 k-points, cell with vacuum) on 16 vCPUs, summing to 69 min.", "r²SCAN+U single point, 4 runs (spin-polarised): from 35 s (27 atoms, 60 k-points) to 6.3 min (81 atoms, 10 k-points, cell with vacuum) on 4 vCPUs, summing to 9.0 min.", "r²SCAN+U single point, 3 runs (spin-polarised, cell with vacuum): from 13 min (135 atoms, 42 k-points) to 41 min (162 atoms, 36 k-points) on 32 vCPUs, summing to 84 min.", "r²SCAN+U single point, 2 runs (27 atoms, spin-polarised): 13 s (714 k-points) and 14 s (756 k-points) on one H100 GPU.", "r²SCAN+U relaxation in a fixed cell, 4 runs (8 k-points, spin-polarised, cell with vacuum): from 69 s (54 atoms, 6 steps) to 4.5 min (135 atoms, 6 steps) on 16 vCPUs, summing to 9.9 min.", "r²SCAN+U single point with band energies, 2 runs (bands at 22 k-points, spin-polarised, cell with vacuum): 2.6 min (81 atoms, 15 k-points) and 4.1 min (135 atoms, 10 k-points) on 16 vCPUs (AMD EPYC).", "r²SCAN+U single point with band energies (27 atoms, 36 k-points, bands at 1 k-point, spin-polarised): 33 s on 4 vCPUs (Intel Xeon).", "HSE06 single point with band energies (27 atoms, 36 k-points, bands at 5 k-points, spin-polarised): 1.9 min on 16 vCPUs (AMD EPYC).", "HSE06 single point, 2 runs (spin-polarised, cell with vacuum): 2.7 min (81 atoms, 3 k-points) and 2.9 min (54 atoms, 6 k-points) on 16 vCPUs (AMD EPYC).", "Together these used 77 vCPU-hours and 27 s of an H100.", "These runs were for 6 cuts of its faces together."]}}